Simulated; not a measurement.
{"formula": "ZnMnO(AsO4)", "space_group": "Pnma", "property": "refractive index and optical absorption", "method": {"name": "r²SCAN+U by independent particles, moved to HSE06's gap, without excitons, local fields, phonons or spin–orbit coupling", "program": "dft", "known_error": "We have no test on magnets, and in our tests on 54 other crystals with direct gaps over 1.2 eV, it missed the refractive index measured below the gap by 3% on average."}, "notes": ["The onsets share the error of HSE06's gap. In our tests on 44 magnetic insulators of 3d metals, HSE06 missed the measured gap, mostly an edge of absorption, by 0.7 eV on average, and was usually too wide.", "Coordinates of k are in the reciprocal axes of the conventional cell.", "The remaining notes are on the crystal's structure and ground state.", "In our tests on oxides, the gap in r²SCAN with a U missed measured ones by 0.5 eV on average, and was about as often too wide as too narrow.", "r²SCAN+U can choose the wrong magnetic order, or give one to a crystal that really has none."], "caution": "Some of these results are doubtful; see the notes after them.", "values": {"refractive_index_at_long_wavelengths": 1.89, "electronic_permittivity": 3.58, "refractive_index_at_589_nm": 1.95, "refractive_index_at_589_nm_by_polarisation": {"along a": 1.86, "along b": 2.05, "along c": 1.94}, "birefringence_at_long_wavelengths": 0.163, "birefringence_at_589_nm": 0.194, "abbe_number": 17, "onset_of_direct_absorption_at_1_per_μm_eV": 3.05, "onset_above_band_gap_eV": 0.47, "onset_of_direct_absorption_at_10_per_μm_eV": 3.59, "direct_absorption_at_589_nm_per_μm": 0, "efficiency_of_an_ideal_solar_cell_0.5_μm_thick_by_direct_absorption_percent": 3.7}, "structure": {"cell": {"a": 8.028, "b": 6.121, "c": 8.261}, "sites": [["Zn", "4c", 0.0161, 0.25, 0.3066], ["Mn", "4a", 0, 0, 0], ["As", "4c", 0.3552, 0.25, 0.8327], ["O", "4c", 0.0103, 0.25, 0.5323], ["O", "4c", 0.1651, 0.25, 0.9178], ["O", "4c", 0.4012, 0.25, 0.4052], ["O", "8d", 0.128, 0.5227, 0.2153]], "relaxed_in": "r²SCAN+U (U = 1.7 eV on Mn)", "starting_structure": "a calculated one from the Materials Project"}, "ground_state": {"method": "r²SCAN+U", "program": "dft", "energy_above_hull_meV_per_atom": 26, "magnetic_order": "ferromagnetic"}, "notes_on_the_results": {"notes": ["Every transition is moved up by 1.44 eV, which makes the least direct gap 2.78 eV, as in HSE06. The band gap in HSE06 is 2.58 eV, and without phonons nothing is absorbed between the two.", "The transition across r²SCAN+U's least direct gap, at the zone-boundary point k = (0, 0.5, 0.5), is forbidden or nearly so: its Kane energy 2|p|²/m is under 0.01 eV. The first transition at that point whose mean Kane energy is 1 eV or more lies 0.93 eV higher.", "Some polarisation reaches 1 per μm at 3.01 eV, and at 3.14 eV all of them do, a spread of 0.13 eV. By axis, it is first reached at 3.01 eV along a, 3.05 eV along b and 3.14 eV along c. In between, the strongest absorption falls back to 1.3 per μm, at 3.12 eV.", "Up to 10 eV, the mean ε₂, smoothed by 0.1 eV, has peaks of 1.3 at 3.7 eV, 2.0 at 4.5 eV, 3.0 at 7.1 eV and 2.7 at 8.8 eV.", "Sunlight (AM1.5G) offers 5.2 mA/cm² above the band gap of 2.58 eV, of which a film 500 nm thick on a mirror, with no reflection at its front, absorbs 1.8 by direct transitions. With only the radiative loss of a perfect absorber with that gap, a film's efficiency would be 3.7%. That is as uncertain as the absorption near the edge.", "The shift exceeds the gap that it corrects, so the strength of the absorption near the edge is uncertain. Where that absorption is strong, the index is uncertain too, even at long wavelengths. In a magnet one shift for all transitions is crude, and those within an ion's own shell, which colour many such crystals, are missing.", "The remaining notes are on the crystal's structure and ground state.", "The crystal's relaxation began in space group P2_12_12_1 with 32 atoms in the primitive cell, and ended within 0.03 Å of the higher symmetry of space group Pnma.", "The gap depends on the magnetic order: on the k-points of the final runs in r²SCAN+U, an order with opposed spins at +1.5 meV per Mn has a gap about 0.4 eV wider than the given order's."]}, "run_times": {"this_property": ["HSE06 single point (32 atoms, 16 k-points, spin-polarised): 48 s on 16 vCPUs (AMD EPYC 9R45).", "r²SCAN+U single point with independent-particle optics (32 atoms, 96 k-points, 48-point k-mesh for the optics, 262 bands, k·p interpolation between the k-points, spin-polarised): 97 s on 16 vCPUs (AMD EPYC).", "r²SCAN+U single point with independent-particle optics (32 atoms, 96 k-points, 1 k-point for the optics, 61 empty bands, spin-polarised): 1.9 min on 16 vCPUs (AMD EPYC).", "Together these used 69 vCPU-minutes."]}}